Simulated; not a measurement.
{"material": "amorphous Al₂O₃", "defect": "C in place of Al", "method": "These results are calculated by density functional theory, in the hybrid HSE06 unless a key names another functional. The film is modelled by 6 periodic cells, with no surface, which were chosen from 8 for a low energy and a wide gap. First the learned potential PET-MAD-S 1.6 quenched them from the melt at about 60 K/ps, with springs to keep hot anions from pairing. r²SCAN then aged each by keeping whichever of over 100 local disturbances lowered it, and r²SCAN+rVV10 relaxed it to zero stress. Plain r²SCAN then relaxed its atoms once more. Each site is a random Al atom of a cell. The film only relaxes about the defect, and isn't melted or annealed with it, so an impurity that was there during growth may be bonded otherwise. Our plane-wave PAW DFT code relaxed each charge at fixed volume and spin, first in r²SCAN (500 eV) from distorted starts and from the neighbouring charges' structures, and then in HSE06 (450 eV) from the best of those, at the k-point (¼, ¼, ¼), with Γ too for the band edges. Spin–orbit coupling and zero-point motion are left out. Charged cells have Kumagai and Oba's correction, and vertical levels that of Gake et al., both in our own code, with the film's dielectric constants from perturbation theory in r²SCAN, at Γ in one to three of its cells.", "known_error": "In our tests, mostly on vacancies, H and main-group guests in oxides and nitrides, a site's thermodynamic level in HSE06 moved by 0.05 eV in VASP at the same structures (root mean square), by 0.2 in a cell four times as large, and by 0.2 with 60% more starts, which moved a mean of six sites by 0.1. Most hardly moved, and a few by 1 eV or more. Those starts moved HSE06's vertical levels by 0.4 eV, and formation energies in both HSE06 and r²SCAN by 0.2, apart from two sites in Si₃N₄. Where we compared them, HSE06's gaps of such cells lay from about 1.5 eV under measured ones (SiO₂ and AlN) to about 1 over (Nb₂O₅), so whether a level near an edge is in a real film's gap isn't settled.", "check_against_measurements": "In HSE06, eleven vertical levels in amorphous oxides were 0.9 eV from measured absorption, photoemission and detrapping energies (root mean square), which misses our bar of 0.6, though an absorption also has the attraction that these leave out. The error in a change was 1.2 eV, against 2.1 for predicting none. HSE06's thermodynamic levels in two silicate glasses failed against redox potentials in melts: under 80% of pairs were in order, and changes were worse than predicting none. A melt compensates each charge and these cells don't, and the errors follow the defect's charge, by about 1 eV for each unit.", "definitions": "A level is the Fermi level at which two relaxed charges are equal in energy, whatever barrier lies between them. A vertical level keeps the atoms of its first charge, and has no attraction between electron and hole. Each method's edges are its own highest filled and lowest empty levels of the same cell with nothing added. They can be tail states, and they and the film's own traps can lie on the miscoordinated atoms that a fast quench leaves. U is the level at which a charge gains an electron less that at which it loses one. It is given only at sites where every carrier is on or beside the defect, and the spin on the C changes in both steps with no bond between anions made or broken, so its mean needn't be the difference of the mean levels. A carrier counts as spread if under about half of it lies in a sphere of 15 atoms' volume. So small a cell can't hold a shallow, hydrogen-like state. A state with no unpaired electron is spin-restricted. Each method has its own state of each charge, which is the lowest that it found, except that one with a spread carrier has to be 0.7 eV lower to count, and one with a carrier trapped elsewhere 0.5 eV. Charges that weren't tried can be lower, as the film itself can trap further carriers. A bond is any contact within 0.45 Å of the covalent radii's sum that no third atom bridges at over 80°. Formation energies have the Fermi level at the method's own valence edge, and exchange atoms with graphite and fcc Al. They leave out what the glass itself gained, where undoing the defect shows a gain. If the C held all the change, its formal valence would be the charge plus 3.", "charges_tried": ["+1", "0", "−1"], "sites": 6, "levels": [{"charges": "+1/0", "above_valence_edge_in_hse06_ev": {"mean": 4.08, "standard_deviation": 0.5, "sites": 6}, "below_conduction_edge_in_hse06_ev": {"mean": 1.39, "standard_deviation": 0.47, "sites": 6}, "above_valence_edge_by_site_in_hse06_ev": [4.05, 4.91, 3.56, 4.38, 3.89, 3.65], "above_valence_edge_in_r2scan_ev": {"mean": 3.03, "standard_deviation": 0.55, "sites": 6}}, {"charges": "0/−1", "above_valence_edge_in_hse06_ev": {"mean": 3.19, "standard_deviation": 0.84, "sites": 6}, "below_conduction_edge_in_hse06_ev": {"mean": 2.28, "standard_deviation": 0.76, "sites": 6}, "above_valence_edge_by_site_in_hse06_ev": [3.65, 3.76, 2.83, 3.92, 3.28, 1.67], "above_valence_edge_in_r2scan_ev": {"mean": 2.33, "standard_deviation": 0.8, "sites": 6}}, {"charges": "+1/−1", "above_valence_edge_in_hse06_ev": {"mean": 3.63, "standard_deviation": 0.62, "sites": 6}, "below_conduction_edge_in_hse06_ev": {"mean": 1.83, "standard_deviation": 0.56, "sites": 6}, "above_valence_edge_by_site_in_hse06_ev": [3.85, 4.33, 3.19, 4.15, 3.58, 2.66], "above_valence_edge_in_r2scan_ev": {"mean": 2.68, "standard_deviation": 0.63, "sites": 6}}], "vertical_levels": [{"from_charge": "0", "to_charge": "+1", "above_valence_edge_in_hse06_ev": {"mean": 1.2, "standard_deviation": 0.73, "sites": 5}, "below_conduction_edge_in_hse06_ev": {"mean": 4.3, "standard_deviation": 0.72, "sites": 5}, "above_valence_edge_by_site_in_hse06_ev": [1.39, 1.95, 0.1, 1.7, 0.88, null], "notes_on_hse06": ["At 1 of the 6 sites there is no value, as a carrier lay away from the defect, the orbital nearest the gap wasn't the defect's, the changed state wasn't found on it, or a calculation failed. The mean leaves such sites out."]}, {"from_charge": "0", "to_charge": "−1", "above_valence_edge_in_hse06_ev": {"mean": 5.66, "standard_deviation": 0.74, "sites": 4}, "below_conduction_edge_in_hse06_ev": {"mean": -0.24, "standard_deviation": 0.67, "sites": 4}, "above_valence_edge_by_site_in_hse06_ev": [null, 6.49, 5.48, null, 5.93, 4.73], "notes_on_hse06": ["At 2 of the 6 sites there is no value, as a carrier lay away from the defect, the orbital nearest the gap wasn't the defect's, the changed state wasn't found on it, or a calculation failed. The mean leaves such sites out.", "At 2 of the 6 sites it lies within the conduction band."]}, {"from_charge": "−1", "to_charge": "0", "above_valence_edge_in_hse06_ev": {"mean": 0.43, "standard_deviation": 0.14, "sites": 3}, "below_conduction_edge_in_hse06_ev": {"mean": 4.99, "standard_deviation": 0.08, "sites": 3}, "above_valence_edge_by_site_in_hse06_ev": [null, null, 0.6, 0.35, 0.34, null], "notes_on_hse06": ["At 3 of the 6 sites there is no value, as a carrier lay away from the defect, the orbital nearest the gap wasn't the defect's, the changed state wasn't found on it, or a calculation failed. The mean leaves such sites out."]}], "u_by_charge_in_hse06_ev": {"0": {"mean": -0.89, "standard_deviation": 0.6, "sites": 6}}, "states_in_hse06": [{"charge": "+1", "sites_where_it_is_the_lowest_of_the_charges_tried_somewhere_in_the_gap": 6, "sites_by_unpaired_electrons": {"0": 6}, "bonds_of_the_added_C": {"O": {"mean_number": 3.2, "mean_length_angstrom": 1.31}}, "formation_energy_in_r2scan_ev": {"mean": 5.05, "standard_deviation": 1.0, "sites": 6}}, {"charge": "0", "sites_by_where_its_carriers_lie": {"on or beside the defect": 6}, "sites_where_it_is_the_lowest_of_the_charges_tried_somewhere_in_the_gap": 0, "sites_by_unpaired_electrons": {"1": 6}, "sites_by_element_with_most_spin": {"C": 6}, "spin_on_the_added_C_where_the_state_has_unpaired_electrons": {"mean": 0.65, "standard_deviation": 0.07, "sites": 6}, "bonds_of_the_added_C": {"O": {"mean_number": 2.7, "mean_length_angstrom": 1.34}, "Al": {"mean_number": 0.2, "mean_length_angstrom": 2.4}}, "formation_energy_in_r2scan_ev": {"mean": 8.08, "standard_deviation": 0.6, "sites": 6}}, {"charge": "−1", "sites_by_where_its_carriers_lie": {"on or beside the defect": 6}, "sites_where_it_is_the_lowest_of_the_charges_tried_somewhere_in_the_gap": 6, "sites_by_unpaired_electrons": {"0": 6}, "bonds_of_the_added_C": {"O": {"mean_number": 2.0, "mean_length_angstrom": 1.28}, "Al": {"mean_number": 1.0, "mean_length_angstrom": 2.07}}, "formation_energy_in_r2scan_ev": {"mean": 10.41, "standard_deviation": 0.86, "sites": 6}}], "film": {"cells": 6, "atoms_in_a_cell": {"Al": 44, "O": 66}, "atoms_of_all_its_cells_by_number_of_bonds_in_r2scan": {"Al": {"4": 123, "5": 122, "6": 19}, "O": {"2": 13, "3": 342, "4": 41}}, "density_in_r2scan_rvv10_g_per_cm3": 3.18, "static_dielectric_constant_in_r2scan": 7.95, "electronic_dielectric_constant_in_r2scan": 2.79, "gap_in_hse06_ev": 5.46, "gap_in_r2scan_ev": 4.36, "cells_found_to_trap_one_hole_stably_with_nothing_added_in_hse06": "6 of 6", "level_of_that_hole_above_valence_edge_in_hse06_ev": {"mean": 0.62, "standard_deviation": 0.25, "sites": 6}, "cells_found_to_trap_one_electron_stably_with_nothing_added_in_hse06": "0 of 6"}, "run_times": ["a batch of r²SCAN relaxations in our DFT code, 85 runs (110 atoms): 11 to 450 s each on 16 vCPUs (AMD EPYC).", "a batch of r²SCAN single points in our DFT code, 6 runs (110 atoms): 9 to 12 s each on 16 vCPUs (AMD EPYC).", "a batch of HSE06 relaxations in our DFT code, 32 runs (110 atoms): 48 to 394 s each on 16 vCPUs (AMD EPYC).", "a batch of HSE06 single points in our DFT code, 12 runs (110 atoms): 19 to 268 s each on 16 vCPUs (AMD EPYC)."]}